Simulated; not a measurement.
{"series": "Loss of an alkene from NEtMe in Zn(NEtMe)Z, in the gas", "what_changes": "the ligand Z, which stays", "about": "These values are gathered from the members' own records, and the series may have further members that aren't given here. A pair of members is compared in the methods that have both. The methods disagree on it if two put it in opposite orders, each by more than any stated margin, and it's otherwise too close to tell if one is within that margin. Signs are counted likewise. A percentage is null where the mean size is within the margin. Agreement between methods doesn't show that they're right.", "quantities": [{"quantity": "the reaction's enthalpy at 298 K, in kJ/mol", "methods_and_checks": ["Single points, in Gaussian bases, on PBE0-D3(BJ) structures, with shared vibrational and spin–orbit terms. CCSD(T) is in a triple-zeta basis, with MP2's correction to quadruple zeta. A member may never have been made. The check that follows covers only the members that are marked as within it. On 16 measured enthalpies of reductive elimination (of H2, CH4, SiH4 or a halogen, mostly from groups 13 and 14), ωB97M-V is off by a mean of 11 kJ/mol (3.7%), and passes the marks that were set beforehand."], "members": [{"member": "ZnH(NEtMe) (Z = H)", "ωB97M-V": 81.4, "PBE0-D3(BJ)": 96.2, "r²SCAN-D4": 90.1, "ωB97M(2)": 85.8, "CCSD(T)": 83.4}, {"member": "ZnMe(NEtMe) (Z = Me)", "ωB97M-V": 81.8, "PBE0-D3(BJ)": 96.5, "r²SCAN-D4": 90.3, "ωB97M(2)": 85.8, "CCSD(T)": 82.2}, {"member": "ZnCl(NEtMe) (Z = Cl)", "ωB97M-V": 82.7, "PBE0-D3(BJ)": 97.2, "r²SCAN-D4": 90.6, "ωB97M(2)": 86.9, "CCSD(T)": 84.5}, {"member": "Zn(NEtMe)2 (Z = NEtMe, ethylmethylamido)", "ωB97M-V": 82.6, "PBE0-D3(BJ)": 96.9, "r²SCAN-D4": 90.2, "ωB97M(2)": 86.0, "CCSD(T)": 83.0}], "agreement": {"margin": 4.0, "all methods": {"on_each_member's_sign": {"agree": 4, "disagree": 0}, "on_each_pair's_order": {"agree": 0, "disagree": 0, "too_close_to_tell": 6}}, "PBE0-D3(BJ) against ωB97M-V": {"on_each_member's_sign": {"agree": 4, "disagree": 0}, "on_each_pair's_order": {"agree": 0, "disagree": 0, "too_close_to_tell": 6}, "mean_difference": 14.6, "mean_absolute_difference_as_percent_of_the_mean_size": 17.7, "mean_absolute_difference_in_changes_between_members_as_percent_of_their_mean_size": null}, "r²SCAN-D4 against ωB97M-V": {"on_each_member's_sign": {"agree": 4, "disagree": 0}, "on_each_pair's_order": {"agree": 0, "disagree": 0, "too_close_to_tell": 6}, "mean_difference": 8.17, "mean_absolute_difference_as_percent_of_the_mean_size": 10.0, "mean_absolute_difference_in_changes_between_members_as_percent_of_their_mean_size": null}, "ωB97M(2) against ωB97M-V": {"on_each_member's_sign": {"agree": 4, "disagree": 0}, "on_each_pair's_order": {"agree": 0, "disagree": 0, "too_close_to_tell": 6}, "mean_difference": 4.0, "mean_absolute_difference_as_percent_of_the_mean_size": 4.9, "mean_absolute_difference_in_changes_between_members_as_percent_of_their_mean_size": null}, "CCSD(T) against ωB97M-V": {"on_each_member's_sign": {"agree": 4, "disagree": 0}, "on_each_pair's_order": {"agree": 0, "disagree": 0, "too_close_to_tell": 6}, "mean_difference": 1.15, "mean_absolute_difference_as_percent_of_the_mean_size": 1.4, "mean_absolute_difference_in_changes_between_members_as_percent_of_their_mean_size": null}}}, {"quantity": "the saddle point's enthalpy over the separate reactants at 298 K, in kJ/mol", "methods_and_checks": ["Single points, in Gaussian bases, on PBE0-D3(BJ) structures, with shared vibrational and spin–orbit terms. CCSD(T) is in a triple-zeta basis, with MP2's correction to quadruple zeta. A member may never have been made. The check that follows covers only the members that are marked as within it. A check on 9 measured activation energies (of β-hydride elimination from alkyls of B, Al and Ga, and of the decay of SiH4, Si2H6 and GeH4) missed its marks, as only 5 gave a saddle in PBE0. With ωB97M-V added for such saddles, 9 of the same cases give one, and ωB97M-V is off by a mean of 10 kJ/mol (6.3%), and most on Si2H6, whose saddle lies under its products. Its changes between like molecules are 83% off, and too few are clear for a verdict."], "members": [{"member": "ZnH(NEtMe) (Z = H)", "ωB97M-V": 270.2, "PBE0-D3(BJ)": 260.8, "r²SCAN-D4": 258.0, "ωB97M(2)": 272.2, "CCSD(T)": 267.9}, {"member": "ZnMe(NEtMe) (Z = Me)", "ωB97M-V": 265.6, "PBE0-D3(BJ)": 256.2, "r²SCAN-D4": 253.0, "ωB97M(2)": 267.1, "CCSD(T)": 263.1}, {"member": "ZnCl(NEtMe) (Z = Cl)", "ωB97M-V": 275.1, "PBE0-D3(BJ)": 260.2, "r²SCAN-D4": 252.2, "ωB97M(2)": 274.7, "CCSD(T)": 269.8}, {"member": "Zn(NEtMe)2 (Z = NEtMe, ethylmethylamido)", "ωB97M-V": 267.6, "PBE0-D3(BJ)": 257.0, "r²SCAN-D4": 251.8, "ωB97M(2)": 267.9, "CCSD(T)": 264.2}], "agreement": {"margin": 4.0, "all methods": {"on_each_member's_sign": {"agree": 4, "disagree": 0}, "on_each_pair's_order": {"agree": 1, "disagree": 1, "too_close_to_tell": 4}}, "PBE0-D3(BJ) against ωB97M-V": {"on_each_member's_sign": {"agree": 4, "disagree": 0}, "on_each_pair's_order": {"agree": 1, "disagree": 0, "too_close_to_tell": 5}, "mean_difference": -11.1, "mean_absolute_difference_as_percent_of_the_mean_size": 4.1, "mean_absolute_difference_in_changes_between_members_as_percent_of_their_mean_size": 56.9}, "r²SCAN-D4 against ωB97M-V": {"on_each_member's_sign": {"agree": 4, "disagree": 0}, "on_each_pair's_order": {"agree": 1, "disagree": 1, "too_close_to_tell": 4}, "mean_difference": -15.9, "mean_absolute_difference_as_percent_of_the_mean_size": 5.9, "mean_absolute_difference_in_changes_between_members_as_percent_of_their_mean_size": 113.5}, "ωB97M(2) against ωB97M-V": {"on_each_member's_sign": {"agree": 4, "disagree": 0}, "on_each_pair's_order": {"agree": 3, "disagree": 0, "too_close_to_tell": 3}, "mean_difference": 0.85, "mean_absolute_difference_as_percent_of_the_mean_size": 0.4, "mean_absolute_difference_in_changes_between_members_as_percent_of_their_mean_size": 27.0}, "CCSD(T) against ωB97M-V": {"on_each_member's_sign": {"agree": 4, "disagree": 0}, "on_each_pair's_order": {"agree": 3, "disagree": 0, "too_close_to_tell": 3}, "mean_difference": -3.38, "mean_absolute_difference_as_percent_of_the_mean_size": 1.3, "mean_absolute_difference_in_changes_between_members_as_percent_of_their_mean_size": 31.8}}}]}